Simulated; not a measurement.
{"formula": "EuCuSeF", "space_group": "P4/nmm", "property": "magnetic ground state among collinear orders", "method": {"name": "r²SCAN", "program": "dft", "known_error": "On compounds whose moments are Eu's in our tests, it told rightly whether a magnet has a net moment or is an antiferromagnet in 40 of 65, gave a net moment to 25 of the 51 antiferromagnets, and gave moments to all 6 that have no magnetic order. Its competing phases and elements may have used one too. Put on one zero, their energies agreed within 0.13 meV per atom in nine of ten, but about one magnetic run in fifty ended in another state."}, "notes": ["The moments are spins alone, and a site's is that within a sphere whose radius is about 0.4 of its atom's shortest bond.", "r²SCAN can make the volume of a compound of divalent Eu 5% too small.", "r²SCAN puts europium's filled 4f states too high, so the real gap may be much wider than r²SCAN's."], "caution": "Some of these results are doubtful; see the notes after them.", "values": {"magnetic_order": "ferromagnetic", "kind_of_order_is_decided_in_this_method": false, "net_moment_μB_per_formula_unit": 7.0, "magnetisation_T": 1.15, "site_moments_μB": {"Eu": 6.74}, "list_of_orders": [{"order": "parallel spins", "energy_meV_per_magnetic_atom": 0}, {"order": "spins opposed in none of the Eu–Eu pairs at 4.02 Å, all at 4.07 Å and none at 6.52 Å", "energy_meV_per_magnetic_atom": 0.2}, {"order": "spins opposed in none of the Eu–Eu pairs at 4.02 Å, all at 4.07 Å and all at 6.52 Å", "energy_meV_per_magnetic_atom": 1.6}, {"order": "spins opposed in none of the Eu–Eu pairs at 4.02 Å, none at 4.07 Å and all at 6.52 Å", "energy_meV_per_magnetic_atom": 1.6}, {"order": "spins opposed in all of the Eu–Eu pairs at 4.02 Å, half at 4.07 Å and half at 6.52 Å", "energy_meV_per_magnetic_atom": 1.7}]}, "structure": {"origin_choice": 2, "cell": {"a": 4.016, "c": 8.786}, "sites": [["Eu", "2c", 0.25, 0.25, 0.3337], ["Cu", "2a", 0.75, 0.25, 0], ["Se", "2c", 0.25, 0.25, 0.8285], ["F", "2b", 0.75, 0.25, 0.5]], "relaxed_in": "r²SCAN", "starting_structure": "a calculated one from the Materials Project"}, "ground_state": {"method": "r²SCAN", "program": "dft", "energy_above_hull_meV_per_atom": 42}, "notes_on_the_results": {"notes": ["By their coarse meshes of k-points, the list's energies can be several meV off.", "Going by its formulas, the lowest mixture of competing phases holds more trivalent Eu than the crystal does. r²SCAN binds that ion too weakly, and so puts the crystal too low against that mixture.", "The magnetic order is undecided, since the lowest states are too close to rank with confidence. One of them has opposed spins and no net moment, and the values are for another.", "This is the lowest state found from six collinear starts. The list's distances and energies, per Eu, are from rougher runs with fewer k-points, on the structure relaxed from parallel spins. With the full k-points, and relaxed only where that promised a gain, the best other state lies 0.2 meV per Eu higher. The gap depends on the order: in r²SCAN and on the same k-points, another state, with opposed spins and no net moment, has a gap that is 0.15 eV wider. The list leaves out further states, from +2.6 up."]}}